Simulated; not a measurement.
{"material": "amorphous Ti₅₄Hf₄₆ oxide", "family": "amorphous high-κ oxides", "design": {"base": "Hf", "second": "Ti", "second_percent": 54, "third": null, "third_percent": 0, "fourth": null, "fourth_percent": 0, "nitrogen": 0}, "nominal_atomic_percent": {"Hf": 15.33, "O": 66.67, "Ti": 18.0}, "method": "The learned potential PET-MAD-S 1.6 cooled 6 melts of about 100 atoms (starting temperature 3800 to 4200 K) at 83 to 92 K/ps, with its pressure corrected to DFT's, to 45% of their starting temperature, and then to 300 K in a few ps. r²SCAN+rVV10 then relaxed each glass's atoms and volume at 0 K. Springs kept the hot anions from pairing. So fast a quench leaves more disorder than a real glass has, and the composition may really crystallise or unmix. VASP then calculated the cells in r²SCAN+rVV10 at one k-point, without spin. A cell counts as relaxed if no force is over 0.15 eV/Å. A learned potential proposes how the ions follow a strain or a field, and directions in which it slides are pinned. That can leave one cell's modulus a fifth too high. The moduli are Voigt's averages, an upper bound. Neighbours are counted within 1.32 times the cation's usual distance to its three nearest anions, and their means are over the cations. The mean bond length averages each kind of bond's median. The formation energy is from the elements' crystals and molecules, whose runs had their own cutoff and k-meshes, with no correction. The electrons' responses are plain r²SCAN's. The spectrum is of independent electrons on a finer mesh, with the empty bands raised by HSE06's shift. Tauc's line is fitted where α is 30,000 to 200,000 per cm, and no gap is given where it ends well below the cells' lowest transitions. The index is at 633 nm, from ε∞ in a finite field, with that spectrum's dispersion.", "check_against_measurements": {"summary": "Against measurements on dense films and bulk glasses of oxides and oxynitrides, this method's mean error, and its root-mean-square error in a change, were: density 1% low and 5% (45 cases); Young's modulus 18% low and 21% (29 cases); index 1% high and 3% (34 cases); dielectric constant κ 3% low and 37% (76 cases); Tauc gap 13% low and 23% (31 cases, and 1 with no value). Over amorphous materials of all sorts, they were 1% high and 2% for 50 bond lengths, and 1% high and 13% for 53 coordination numbers. No formation energy or thermal conductivity was compared.", "properties": {"density": {"bar": "met", "least_change_taken_as_resolved": "12%"}, "Young's modulus": {"bar": "missed, with an error in a change of 21% (23% among films), against a bar of 11% and 64% for predicting no change", "least_change_taken_as_resolved": "26%"}, "refractive index": {"bar": "missed, with an error in a change of 4.1% among films, against a bar of 3.5% and 19% for predicting no change", "least_change_taken_as_resolved": "7%"}, "dielectric constant κ": {"bar": "missed, with an error in a change of 37% (45% among films), against a bar of 15% and 90% for predicting no change", "least_change_taken_as_resolved": "57%"}, "Tauc gap": {"bar": "missed, with an error in a change of 23%, against a bar of 9% and 39% for predicting no change", "least_change_taken_as_resolved": "26%"}, "mean bond length": {"bar": "missed, with an error in a change of 2.7% among films, against a bar of 2% and 22% for predicting no change", "least_change_taken_as_resolved": "4%"}, "mean coordination number": {"bar": "missed, with an error in a change of 13% (15% among films), against a bar of 10% and 69% for predicting no change", "least_change_taken_as_resolved": "17%"}}}, "density_g_per_cm3": {"mean": 6.658, "standard_error": 0.041, "cells": 6}, "youngs_modulus_gpa": {"mean": 138.894, "standard_error": 3.682, "cells": 6}, "refractive_index": {"mean": 2.271, "standard_error": 0.01, "cells": 4}, "static_dielectric_constant": {"mean": 24.031, "standard_error": 0.642, "cells": 4}, "tauc_gap_ev": {"mean": 4.25, "standard_error": 0.024, "cells": 4}, "mean_coordination": {"mean": 6.15, "standard_error": 0.037, "cells": 6}, "mean_bond_length_angstrom": {"mean": 2.03, "standard_error": 0.004, "cells": 6}, "formation_energy_ev_per_atom": {"mean": -3.495, "standard_error": 0.005, "cells": 6}, "reuss_lower_bound_on_youngs_modulus_gpa": 123.984, "neighbours": {"Hf": {"O": {"number": 6.804, "median_distance_angstrom": 2.124}}, "O": {"Hf": {"number": 1.565, "median_distance_angstrom": 2.124}, "Ti": {"number": 1.51, "median_distance_angstrom": 1.934}}, "Ti": {"O": {"number": 5.593, "median_distance_angstrom": 1.934}}}, "spectrum": {"note": "Near and below the gap it includes the defect states that so fast a quench leaves.", "photon_energy_ev": [3.3, 3.8, 4.3, 4.8, 5.3, 5.8, 6.3, 6.8, 7.3], "epsilon_2": [0.0, 0.0, 0.092, 0.988, 3.005, 4.57, 4.998, 4.838, 5.058]}, "notes_on_the_results": {"remarks": ["HSE06's highest filled and lowest empty levels at Γ, which may be a defect's, lie 4.11, 4.06, 4.23, 4.26 eV apart in the cells. It puts the six levels on each side of the gap 1.21 eV further apart, on average, than r²SCAN does.", "Tauc's line is fitted to the cells' mean r²SCAN spectrum of independent electrons, raised by that much, where α is 30,000 to 200,000 cm⁻¹. α first reaches 10,000 cm⁻¹ at 4.35 eV and 100,000 cm⁻¹ at 4.85 eV.", "The cells' own indices are 2.276, 2.291, 2.244, 2.272, and those cells' mean density is 6.692 g/cm³."]}, "run_times": ["melt and quench on the learned potential PET-MAD-S 1.6 (with VASP's single points, to correct its pressure), 6 runs (99 to 102 atoms): 3,297 to 8,407 s each on 4 vCPUs (AMD EPYC, Intel Xeon).", "r²SCAN+rVV10 relaxation in VASP, 6 runs (99 to 102 atoms): 673 to 5,756 s each on 16 vCPUs (AMD EPYC, Intel Xeon).", "r²SCAN response to a field in VASP, 4 runs (99 to 102 atoms): 884 to 3,103 s each on 16 vCPUs (AMD EPYC, Intel Xeon).", "r²SCAN+rVV10 force constants in VASP, 4 runs (99 to 102 atoms): 739 to 3,697 s each on 16 vCPUs (AMD EPYC, Intel Xeon).", "r²SCAN+rVV10 elastic constants in VASP, 6 runs (99 to 102 atoms): 1,170 to 3,467 s each on 16 vCPUs (AMD EPYC, Intel Xeon).", "HSE06 levels in VASP, 4 runs (99 to 102 atoms): 191 to 273 s each on 16 vCPUs (AMD EPYC, Intel Xeon).", "r²SCAN optical spectrum in VASP, 4 runs (99 to 102 atoms): 510 to 1,202 s each on 16 vCPUs (AMD EPYC, Intel Xeon)."]}